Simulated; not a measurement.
{"formula": "BaSn", "space_group": "Cmcm", "property": "optical response and colour of a metal", "method": {"name": "r²SCAN", "program": "dft", "known_error": "In our tests on 21 metals, its reflectance near 633 nm missed the measured one by 4 percentage points in the median, but by 19 to 28 in copper, TiN and AuAl₂, and in an earlier test by 38 in VN."}, "notes": ["The spectrum is that of independent particles, without local fields or spin–orbit coupling. The free electrons' damping isn't calculated, but taken as 0.1 eV. The transitions between bands are smeared by 0.1 eV, and their lifetimes, which would smooth peaks and dips, are left out.", "A reflectance is a flat surface's at normal incidence, and the colour is that of its mirror reflection in daylight. They and ε are means over polarisations. The film is free-standing and has that mean ε, and the sunlight is AM1.5G. The sphere is far smaller than the wavelength, and a value for a range is a mean over photon energy.", "The lowest plasmon is taken as the first energy at which ε₁ rises through zero with an ε₂ under 2, or under 5 if that zero is sharp. The strongest peak of energy loss can lie far higher. Over 8 eV ε₁ often grazes zero, so the plasmon can be many eV wide, and another zero could have counted. Its energy hasn't been tested against measurement."], "structure": {"cell": {"a": 5.374, "b": 12.63, "c": 4.708}, "sites": [["Ba", "4c", 0, 0.1344, 0.25], ["Sn", "4c", 0, 0.4274, 0.25]], "relaxed_in": "r²SCAN", "starting_structure": "a measured one from the Crystallography Open Database"}, "values": {"unscreened_plasma_energy_of_free_electrons_eV": 1.66, "least_unscreened_plasma_energy_over_polarisations_eV": 0.8, "polarisation_of_plasmon_and_onset": "along c", "lowest_plasmon_eV": 9.95, "interband_onset_eV": null, "reflectance_percent": {"450 nm": 48, "550 nm": 42, "633 nm": 42, "650 nm": 42}, "permittivity_at_633_nm": {"ε1": 8.9, "ε2": 16}, "interband_ε2": {"0.5 eV": 14, "0.75 eV": 15, "1 eV": 5.8, "1.25 eV": 4.3, "1.5 eV": 6.3, "2 eV": 15, "3 eV": 14, "5 eV": 5.2}, "colour_CIELAB": {"L*": 71, "a*": 2, "b*": -6, "C*": 6}, "sunlight_absorbed_by_an_opaque_piece_percent": 60, "daylight_through_a_10_nm_film_percent": 32, "width_of_hyperbolic_range_eV": 0.0, "absorption_of_a_small_sphere_in_water_um2_per_um3": {"400 to 700 nm": 12, "700 to 1350 nm": 4.1}, "mean_interband_ε2_from_800_to_2500_nm": 8.6}, "ground_state": {"method": "r²SCAN", "program": "dft", "energy_above_hull_meV_per_atom": 0, "magnetic_order": "none"}, "notes_on_the_results": {"notes": ["The free electrons' plasma energy is 1.66 eV (1.6 along a, 0.8 along b and 2.2 along c). The plasmon is given for light polarised along c, where the crystal conducts best. That polarisation's ε₁ first rises through zero at 0.41 eV, but with an ε₂ of 20 that is too damped to count as a plasmon. The lowest zero that is sharp, or has little loss, is the plasmon at 9.95 eV.", "Up to 8 eV, the mean ε₂ of the transitions between bands has local peaks of 17 at 0.6 eV, 16 at 1.9 eV and 17 at 2.8 eV. For light polarised along c, the ε₂ of the transitions between bands is already over 1 at 0.3 eV, the lowest energy that is looked at, so no onset is given. A clear window, in which it stays under 1 just above the plasmon, is looked for only where the plasmon lies under 5 eV.", "At 633 nm, by axis, ε is 7.1 + 7.6i along a, 12 + 10i along b and 7.8 + 29i along c. Depending on the polarisation, it reflects 32% along a, 38% along b and 56% along c, a contrast of 25 points by the unrounded values.", "The absorption of a small sphere of it in water has no strong, clear peak between 0.5 and 5 eV, but rises to 93 μm² per μm³ by 5 eV. The sphere's plasmon needs ε₁ near −3.5 and a small ε₂.", "From 2.75 eV to 4.08 eV, ε₁ is negative for one polarisation and positive for another, and that is the widest of several such stretches. But to count as hyperbolic it has to be larger in size than ε₂ in both, and no such range is 0.05 eV wide. Within that stretch it comes nearest at 2.95 eV, where ε is 4.0 + 13i along a, −1.2 + 19i along b and −4.2 + 13i along c."]}, "run_times": {"this_property": ["r²SCAN single point with independent-particle optics (4 atoms, 420 k-points, 53 empty bands): 8.1 min on 4 vCPUs (AMD EPYC)."]}}